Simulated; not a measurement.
{"formula": "Sc3Au2In", "space_group": "P4/mmm", "property": "relaxed structure and formation energy", "method": {"name": "r²SCAN", "program": "our DFT code", "known_error": "On alloys and other crystals with few anions or none in our tests, it missed measured formation enthalpies by 0.05 eV per atom and volumes by 1.5% on average. Its competing phases and elements may have used any of our builds. Put on one zero, their energies agreed within 0.13 meV per atom in nine of ten, but about one magnetic run in fifty ended in another state."}, "notes": ["A learned potential took the relaxation's first steps, and DFT finished it. No distortion of lower symmetry was looked for, except any that an order of spins or orbitals brings, so the crystal may be unstable against one.", "The values with spin–orbit coupling rest on a further run, with no atom moved. All the others leave it out. In our tests on six compounds, our DFT code and VASP differed by 0.01 eV per atom on average in the coupling's effect on the formation energy.", "The hull is built from a list of measured and predicted phases of these elements, in the same method. Most of those were relaxed by a learned potential and then loosely by DFT, which in a few left the potential's cell as it was.", "In our tests the cohesive energies of 22 transition metals missed by 0.4 eV per atom on average, and a compound carries its elements' errors in proportion.", "The states at the Fermi level are averaged over about 0.1 eV.", "A label such as Sc1 counts that element's sites, in the structure's order.", "The formation energy is relative to hcp Sc (ferromagnetic in r²SCAN, unlike the real metal; the moments lower that metal by about 40 meV per Sc atom), fcc Au and tetragonal In."], "structure": {"cell": {"a": 3.405, "c": 10.555}, "sites": [["Sc", "1a", 0, 0, 0], ["Sc", "2g", 0, 0, 0.3161], ["Au", "2h", 0.5, 0.5, 0.1633], ["In", "1d", 0.5, 0.5, 0.5]], "relaxed_in": "r²SCAN", "before_relaxation": {"source": "a calculated one from the Alexandria database", "space_group": "P4/mmm", "cell": {"a": 3.421, "c": 10.616}, "sites": [["Sc", "1a", 0, 0, 0], ["Sc", "2g", 0, 0, 0.3164], ["Au", "2h", 0.5, 0.5, 0.1643], ["In", "1d", 0.5, 0.5, 0.5]]}}, "values": {"formation_energy_eV_per_atom": -0.75, "energy_above_hull_meV_per_atom": 17, "cohesive_energy_eV_per_atom": 4.3, "band_gap_eV": 0.0, "states_at_fermi_level_per_eV_per_atom": 0.69, "unenhanced_sommerfeld_coefficient_mJ_per_K2_per_mol_of_atoms": 1.62, "density_g_per_cm3": 8.73, "volume_Å3_per_atom": 20.4, "magnetic_order": "none", "formation_energy_with_spin_orbit_eV_per_atom": -0.772, "band_gap_with_spin_orbit_eV": 0.0, "states_at_fermi_level_with_spin_orbit_per_eV_per_atom": 0.68, "dimensions_of_bonding": 3, "is_polar": false, "nearest_neighbours_Å": {"Sc–Au": 2.9, "Sc–In": 3.09}, "neighbours": {"Sc1": "8 Au at 2.96 Å and 6 Sc (2 at 3.34 and 4 at 3.41 Å)", "Sc2": "4 Au at 2.90 Å, 4 In at 3.09 Å and 5 Sc (1 at 3.34 and 4 at 3.41 Å)", "Au": "8 Sc (4 at 2.90 and 4 at 2.96 Å) and 5 Au (4 at 3.41 and 1 at 3.45 Å)", "In": "8 Sc at 3.09 Å and 4 In at 3.41 Å"}, "shortest_distances_of_other_pairs_Å": {"Au–In": 3.55}, "lowest_mixture_of_other_formulas": [{"formula": "Sc5Au2In4", "space_group": "Pbam", "share_of_atoms": 0.458, "formation_energy_eV_per_atom": -0.695, "structure_is_by_analogy": true}, {"formula": "ScAu", "space_group": "Cmcm", "share_of_atoms": 0.417, "formation_energy_eV_per_atom": -0.86, "structure_is_by_analogy": true}, {"formula": "Sc2Au", "space_group": "Pnma", "share_of_atoms": 0.125, "formation_energy_eV_per_atom": -0.715, "structure_is_from": "the Materials Project"}], "energy_above_that_mixture_meV_per_atom": 17}, "notes_on_the_results": {"notes": ["Another structure of this formula, one built by analogy with a form of Sc₃Cd₂In, in space group P-3m1, lies 15 meV per atom below the crystal. That structure has a formation energy of −0.764 eV per atom and 20.2 Å³ per atom, and is listed with 6 atoms in its primitive cell. On its own mesh of k-points, that structure's gap is zero in r²SCAN.", "The ScAu in the mixture lies 5 meV per atom below a measured form, which is in space group Pm-3m (COD 1510291).", "The relaxed crystal is itself among the listed phases, one from Alexandria.", "No lower state came from starting with parallel or opposed spins."]}, "run_times": {"relaxation_and_ground_state": ["The learned potential PET-MAD, first guess at the structure, which DFT may not use (6 atoms): 20 s on 4 vCPUs (AMD EPYC).", "Our DFT code, r²SCAN single point, 12 runs: from 6 s (6 atoms, 256 k-points, light settings) to 22 s (12 atoms, 128 k-points, spin-polarised, light settings) on 4 vCPUs (AMD EPYC), summing to 2.5 min.", "Our DFT code, r²SCAN relaxation (6 atoms, 324 k-points, 6 steps): 15 s on 4 vCPUs (AMD EPYC).", "Our DFT code, r²SCAN single point with band energies (6 atoms, 384 k-points, bands at 168 k-points): 15 s on 4 vCPUs (AMD EPYC).", "Our DFT code, r²SCAN single point with density of states (6 atoms, 144 k-points, 1,152-point k-mesh for the density of states): 11 s on 4 vCPUs (AMD EPYC).", "Our DFT code, r²SCAN+SOC single point with density of states (6 atoms, 144 k-points, 1,152-point k-mesh for the density of states): 12 s on 16 vCPUs (AMD EPYC).", "Together these used 17 vCPU-minutes."]}}